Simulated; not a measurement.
{"formula": "Zn4GaAl", "space_group": "Pmmm", "property": "relaxed structure and formation energy", "method": {"name": "r²SCAN", "program": "dft", "known_error": "On alloys and other crystals with few anions or none in our tests, it missed measured formation enthalpies by 0.05 eV per atom and volumes by 1.5% on average. Its competing phases and elements may have used any of our builds. Put on one zero, their energies agreed within 0.13 meV per atom in nine of ten, but about one magnetic run in fifty ended in another state."}, "notes": ["A learned potential took the relaxation's first steps, and DFT finished it. No distortion of lower symmetry was looked for, except any that an order of spins or orbitals brings, so the crystal may be unstable against one.", "The hull is built from a list of measured and predicted phases of these elements, in the same method. Most of those were relaxed by a learned potential and then loosely by DFT, which in a few left the potential's cell as it was.", "The states at the Fermi level are averaged over about 0.1 eV.", "A label such as Zn1 counts that element's sites, in the structure's order.", "The formation energy is relative to hcp Zn, α-Ga and fcc Al.", "Our list of phases has no other structure of this formula, so none was compared."], "values": {"formation_energy_eV_per_atom": 0.054, "energy_above_hull_meV_per_atom": 54, "cohesive_energy_eV_per_atom": 2.0, "band_gap_eV": 0.0, "states_at_fermi_level_per_eV_per_atom": 0.27, "unenhanced_sommerfeld_coefficient_mJ_per_K2_per_mol_of_atoms": 0.64, "density_g_per_cm3": 6.53, "volume_Å3_per_atom": 15.18, "magnetic_order": "none", "dimensions_of_bonding": 3, "is_polar": false, "nearest_neighbours_Å": {"Zn–Al": 2.69, "Zn–Zn": 2.69, "Zn–Ga": 2.71}, "neighbours": {"Zn1": "7 Zn (1 at 2.69, 4 at 2.77 and 2 at 2.87 Å), 1 Ga at 2.71 Å and 4 Al at 2.78 Å [cuboctahedron]", "Zn2": "1 Al at 2.69 Å, 7 Zn (1 at 2.73, 4 at 2.77 and 2 at 2.87 Å) and 4 Ga at 2.78 Å [cuboctahedron]", "Ga": "10 Zn (2 at 2.71 and 8 at 2.78 Å) and 2 Ga at 2.87 Å [cuboctahedron]", "Al": "10 Zn (2 at 2.69 and 8 at 2.78 Å) and 2 Al at 2.87 Å [cuboctahedron]"}, "lowest_mixture_of_other_formulas": [{"formula": "Zn", "share_of_atoms": 0.667}, {"formula": "Al", "share_of_atoms": 0.167}, {"formula": "Ga", "share_of_atoms": 0.167}], "energy_above_that_mixture_meV_per_atom": 54}, "structure": {"cell": {"a": 2.874, "b": 3.912, "c": 8.104}, "sites": [["Zn", "2q", 0, 0, 0.3339], ["Zn", "2t", 0.5, 0.5, 0.1684], ["Ga", "1a", 0, 0, 0], ["Al", "1h", 0.5, 0.5, 0.5]], "relaxed_in": "r²SCAN", "before_relaxation": {"source": "a calculated one from the Alexandria database", "space_group": "Pmmm", "cell": {"a": 2.87, "b": 3.918, "c": 8.434}, "sites": [["Zn", "2q", 0, 0, 0.3344], ["Zn", "2t", 0.5, 0.5, 0.1698], ["Ga", "1a", 0, 0, 0], ["Al", "1h", 0.5, 0.5, 0.5]]}}, "notes_on_the_results": {"notes": ["No lower state came from starting with parallel spins."]}, "run_times": {"relaxation_and_ground_state": ["The learned potential PET-MAD, first guess at the structure, which DFT may not use (6 atoms): 13 s on 4 vCPUs (AMD EPYC).", "r²SCAN single point, 5 runs (6 atoms): from 8 s (96 k-points, spin-polarised) to 13 s (980 k-points) on 4 vCPUs (AMD EPYC), summing to 49 s.", "r²SCAN relaxation (6 atoms, 420 k-points, 10 steps): 19 s on 4 vCPUs (AMD EPYC).", "r²SCAN relaxation (6 atoms, 980 k-points, 8 steps): 13 s on 16 vCPUs (AMD EPYC).", "r²SCAN single point with band energies (6 atoms, 504 k-points, bands at 408 k-points): 8 s on 16 vCPUs (AMD EPYC).", "Together these used 11 vCPU-minutes."]}}